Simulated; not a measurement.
{"material": "amorphous B₀.₇Y₀.₃O₁.₅ on 4H-SiC", "family": "amorphous insulators on GaN and silicon carbide", "design": {"channel": "4H-SiC", "host": "B", "guest": "Y", "share": 0.3, "nitrogen": 0}, "what": "one periodic stack of amorphous B₀.₇Y₀.₃O₁.₅ and 4H-SiC(0001), with two interfaces", "formula": "Y13B31C120H24O78Si120", "method": "Quenched from the melt with the learned potential PET-MAD, and partly relaxed in r²SCAN with the channel's inner planes held. The barriers use this stack's line-up, HSE06 edges for the channel, and dielectric-dependent PBE0 edges for the vibrating glass. The channel is two mirrored halves, whose backs are capped with hydrogen and face each other across a gap.", "check_against_measurements": {"summary": "Barriers for holes were compared with 18 photoemission values from three groups, mostly of simple oxides on GaN. A change of insulator within one group's values was 0.63 eV off, against 1.03 eV for predicting no change, but among the metal oxides alone it was hardly better than predicting no change. Barriers for electrons failed the same check (1.6 eV off, no better than no change), and oxynitrides, the interface's own dipole and the other properties are unchecked.", "properties": {"barrier for holes": {"bar": "missed, with an error in a change of 0.63 eV, where 0.5 was allowed and predicting no change gives 1.03", "least_change_taken_as_resolved": "0.65 eV"}}, "failed": {"barrier for electrons": "an error in a change of 1.63 eV, against a bar of 0.50 and 1.60 for predicting no change"}}, "known_limit": "Against 12 measured cases on GaN and SiC, ten of this method's conduction edges were within about 0.8 eV, as often high as low. MgO's was about 3 eV too low, and that of an oxide of Al and Ti 1.5 eV too high. So a change in the barrier for electrons between insulators was no better than predicting none.", "caveats": ["By our own rule, a cell is partly crystallised if its cations' strongest Bragg peak is over half a perfect crystal's. Glassy ones have 0.15 to 0.4 of it, and some lie between.", "The hybrid's gaps of these glasses can miss those of real films by about 2 eV either way. Silica's is 9.9 eV against a measured 8.9 (Afanas'ev and Stesmans, 2000), and MgO's barriers on GaN are 2.3 eV for holes and 0.1 for electrons, against a measured 1.2 and 2.8 (Supardan and colleagues, 2019)."], "quench_ps": 13.8, "partly_crystallised": false, "strongest_bragg_peak_of_the_cations": 0.197, "barriers_ev": {"electrons": 0.475, "holes": 4.49}, "r2scan_gap_at_one_k_point_ev": 2.589, "largest_force_left_ev_angstrom": 0.111, "structure_from_learned_potential": {"lattice_angstrom": [[9.228, 5.328, 0.0], [-9.228, 5.328, 0.0], [0.0, 0.0, 46.884]], "sites_fractional": [["Si", 1.0, 0.499, 0.5842], ["Si", 0.1599, 0.8274, 0.5833], ["Si", 1.0, 0.0003, 0.5828], ["Si", 0.1638, 0.3336, 0.5841], ["Si", 0.3358, 0.6739, 0.5871], ["Si", 0.3321, 0.1616, 0.5848], ["Si", 0.4989, 0.4984, 0.5858], ["Si", 0.674, 0.8402, 0.5822], ["Si", 0.5064, 0.005, 0.5856], ["Si", 0.6678, 0.3354, 0.5855], ["Si", 0.8303, 0.6702, 0.5873], ["Si", 0.8344, 0.1708, 0.5828], ["C", 0.1677, 0.6643, 0.5712], ["C", 0.3338, 0.9966, 0.5715], ["C", 0.1677, 0.1679, 0.5716], ["C", 0.3327, 0.5027, 0.5731], ["C", 0.503, 0.8361, 0.5719], ["C", 0.4983, 0.3321, 0.5715], ["C", 0.6643, 0.6671, 0.5713], ["C", 0.8372, 0.0062, 0.5695], ["C", 0.6688, 0.1701, 0.5706], ["C", 0.8349, 0.5046, 0.5725], ["C", 0.9958, 0.8331, 0.5703], ["C", 0.0, 0.3343, 0.5693], ["Si", 0.167, 0.6657, 0.531], ["Si", 0.3339, 0.9996, 0.5312], ["Si", 0.1671, 0.167, 0.5309], ["Si", 0.3333, 0.501, 0.5317], ["Si", 0.4998, 0.8334, 0.5312], ["Si", 0.4997, 0.3331, 0.5313], ["Si", 0.6662, 0.6661, 0.5312], ["Si", 0.8341, 0.0013, 0.5299], ["Si", 0.6669, 0.1674, 0.5308], ["Si", 0.8337, 0.5014, 0.5317], ["Si", 0.9985, 0.8326, 0.5307], ["Si", 0.9998, 0.3335, 0.5301], ["C", 0.1667, 0.5, 0.5175], ["C", 0.3333, 0.8333, 0.5175], ["C", 0.1667, 1.0, 0.5175], ["C", 0.3333, 0.3333, 0.5175], ["C", 0.5, 0.6667, 0.5175], ["C", 0.5, 0.1667, 0.5175], ["C", 0.6667, 0.5, 0.5175], ["C", 0.8333, 0.8333, 0.5175], ["C", 0.6667, 1.0, 0.5175], ["C", 0.8333, 0.3333, 0.5175], ["C", 0.0, 0.6667, 0.5175], ["C", 0.0, 0.1667, 0.5175], ["Si", 0.1667, 0.5, 0.4771], ["Si", 0.3333, 0.8333, 0.4771], ["Si", 0.1667, 1.0, 0.4771], ["Si", 0.3333, 0.3333, 0.4771], ["Si", 0.5, 0.6667, 0.4771], ["Si", 0.5, 0.1667, 0.4771], ["Si", 0.6667, 0.5, 0.4771], ["Si", 0.8333, 0.8333, 0.4771], ["Si", 0.6667, 1.0, 0.4771], ["Si", 0.8333, 0.3333, 0.4771], ["Si", 0.0, 0.6667, 0.4771], ["Si", 0.0, 0.1667, 0.4771], ["C", 0.1667, 0.6667, 0.4637], ["C", 0.3333, 0.0, 0.4637], ["C", 0.1667, 0.1667, 0.4637], ["C", 0.3333, 0.5, 0.4637], ["C", 0.5, 0.8333, 0.4637], ["C", 0.5, 0.3333, 0.4637], ["C", 0.6667, 0.6667, 0.4637], ["C", 0.8333, 0.0, 0.4637], ["C", 0.6667, 0.1667, 0.4637], ["C", 0.8333, 0.5, 0.4637], ["C", 0.0, 0.8333, 0.4637], ["C", 0.0, 0.3333, 0.4637], ["Si", 0.1667, 0.6667, 0.4234], ["Si", 0.3333, 0.0, 0.4234], ["Si", 0.1667, 0.1667, 0.4234], ["Si", 0.3333, 0.5, 0.4234], ["Si", 0.5, 0.8333, 0.4234], ["Si", 0.5, 0.3333, 0.4234], ["Si", 0.6667, 0.6667, 0.4234], ["Si", 0.8333, 0.0, 0.4234], ["Si", 0.6667, 0.1667, 0.4234], ["Si", 0.8333, 0.5, 0.4234], ["Si", 0.0, 0.8333, 0.4234], ["Si", 0.0, 0.3333, 0.4234], ["C", 1.0, 0.5, 0.4101], ["C", 0.1667, 0.8333, 0.4101], ["C", 0.0, 0.0, 0.4101], ["C", 0.1667, 0.3333, 0.4101], ["C", 0.3333, 0.6667, 0.4101], ["C", 0.3333, 0.1667, 0.4101], ["C", 0.5, 0.5, 0.4101], ["C", 0.6667, 0.8333, 0.4101], ["C", 0.5, 1.0, 0.4101], ["C", 0.6667, 0.3333, 0.4101], ["C", 0.8333, 0.6667, 0.4101], ["C", 0.8333, 0.1667, 0.4101], ["Si", 1.0, 0.5, 0.3697], ["Si", 0.1667, 0.8333, 0.3697], ["Si", 0.0, 0.0, 0.3697], ["Si", 0.1667, 0.3333, 0.3697], ["Si", 0.3333, 0.6667, 0.3697], ["Si", 0.3333, 0.1667, 0.3697], ["Si", 0.5, 0.5, 0.3697], ["Si", 0.6667, 0.8333, 0.3697], ["Si", 0.5, 1.0, 0.3697], ["Si", 0.6667, 0.3333, 0.3697], ["Si", 0.8333, 0.6667, 0.3697], ["Si", 0.8333, 0.1667, 0.3697], ["C", 0.1667, 0.6667, 0.3562], ["C", 0.3333, 0.0, 0.3562], ["C", 0.1667, 0.1667, 0.3562], ["C", 0.3333, 0.5, 0.3562], ["C", 0.5, 0.8333, 0.3562], ["C", 0.5, 0.3333, 0.3562], ["C", 0.6667, 0.6667, 0.3562], ["C", 0.8333, 0.0, 0.3562], ["C", 0.6667, 0.1667, 0.3562], ["C", 0.8333, 0.5, 0.3562], ["C", 0.0, 0.8333, 0.3562], ["C", 0.0, 0.3333, 0.3562], ["H", 0.1667, 0.6667, 0.3334], ["H", 0.3333, 0.0, 0.3334], ["H", 0.1667, 0.1667, 0.3334], ["H", 0.3333, 0.5, 0.3334], ["H", 0.5, 0.8333, 0.3334], ["H", 0.5, 0.3333, 0.3334], ["H", 0.6667, 0.6667, 0.3334], ["H", 0.8333, 0.0, 0.3334], ["H", 0.6667, 0.1667, 0.3334], ["H", 0.8333, 0.5, 0.3334], ["H", 0.0, 0.8333, 0.3334], ["H", 0.0, 0.3333, 0.3334], ["Si", 0.9951, 0.4991, 1.0], ["Si", 0.1624, 0.832, 0.998], ["Si", 0.9983, 0.9997, 0.9999], ["Si", 0.158, 0.3306, 0.9997], ["Si", 0.3311, 0.6671, 0.9987], ["Si", 0.3351, 0.1738, 0.9999], ["Si", 0.4963, 0.4969, 0.0006], ["Si", 0.6638, 0.8348, 0.0001], ["Si", 0.5063, 0.0005, 0.9995], ["Si", 0.6656, 0.3347, 0.9998], ["Si", 0.832, 0.668, 0.9983], ["Si", 0.8366, 0.1694, 0.0031], ["C", 0.1646, 0.6673, 0.0127], ["C", 0.3349, 0.0018, 0.0104], ["C", 0.1658, 0.1681, 0.0132], ["C", 0.3285, 0.4982, 0.0123], ["C", 0.4973, 0.8324, 0.0137], ["C", 0.5003, 0.3344, 0.0146], ["C", 0.6635, 0.667, 0.0123], ["C", 0.8316, 0.9993, 0.0141], ["C", 0.6673, 0.1677, 0.0138], ["C", 0.8308, 0.5013, 0.0133], ["C", 0.9995, 0.8337, 0.0133], ["C", 0.9995, 0.3363, 0.015], ["Si", 0.1661, 0.667, 0.0531], ["Si", 0.3334, 1.0, 0.0526], ["Si", 0.1667, 0.1672, 0.0534], ["Si", 0.332, 0.4995, 0.0531], ["Si", 0.4993, 0.833, 0.0536], ["Si", 0.5002, 0.3336, 0.054], ["Si", 0.6664, 0.6668, 0.0531], ["Si", 0.833, 0.9993, 0.054], ["Si", 0.6665, 0.1668, 0.0539], ["Si", 0.833, 0.5007, 0.0533], ["Si", 0.0001, 0.833, 0.0532], ["Si", 0.0004, 0.3344, 0.0544], ["C", 0.1667, 0.5, 0.067], ["C", 0.3333, 0.8333, 0.067], ["C", 0.1667, 1.0, 0.067], ["C", 0.3333, 0.3333, 0.067], ["C", 0.5, 0.6667, 0.067], ["C", 0.5, 0.1667, 0.067], ["C", 0.6667, 0.5, 0.067], ["C", 0.8333, 0.8333, 0.067], ["C", 0.6667, 1.0, 0.067], ["C", 0.8333, 0.3333, 0.067], ["C", 0.0, 0.6667, 0.067], ["C", 0.0, 0.1667, 0.067], ["Si", 0.1667, 0.5, 0.1074], ["Si", 0.3333, 0.8333, 0.1074], ["Si", 0.1667, 1.0, 0.1074], ["Si", 0.3333, 0.3333, 0.1074], ["Si", 0.5, 0.6667, 0.1074], ["Si", 0.5, 0.1667, 0.1074], ["Si", 0.6667, 0.5, 0.1074], ["Si", 0.8333, 0.8333, 0.1074], ["Si", 0.6667, 1.0, 0.1074], ["Si", 0.8333, 0.3333, 0.1074], ["Si", 0.0, 0.6667, 0.1074], ["Si", 0.0, 0.1667, 0.1074], ["C", 0.1667, 0.6667, 0.1209], ["C", 0.3333, 0.0, 0.1209], ["C", 0.1667, 0.1667, 0.1209], ["C", 0.3333, 0.5, 0.1209], ["C", 0.5, 0.8333, 0.1209], ["C", 0.5, 0.3333, 0.1209], ["C", 0.6667, 0.6667, 0.1209], ["C", 0.8333, 0.0, 0.1209], ["C", 0.6667, 0.1667, 0.1209], ["C", 0.8333, 0.5, 0.1209], ["C", 0.0, 0.8333, 0.1209], ["C", 0.0, 0.3333, 0.1209], ["Si", 0.1667, 0.6667, 0.1611], ["Si", 0.3333, 0.0, 0.1611], ["Si", 0.1667, 0.1667, 0.1611], ["Si", 0.3333, 0.5, 0.1611], ["Si", 0.5, 0.8333, 0.1611], ["Si", 0.5, 0.3333, 0.1611], ["Si", 0.6667, 0.6667, 0.1611], ["Si", 0.8333, 0.0, 0.1611], ["Si", 0.6667, 0.1667, 0.1611], ["Si", 0.8333, 0.5, 0.1611], ["Si", 0.0, 0.8333, 0.1611], ["Si", 0.0, 0.3333, 0.1611], ["C", 1.0, 0.5, 0.1744], ["C", 0.1667, 0.8333, 0.1744], ["C", 0.0, 0.0, 0.1744], ["C", 0.1667, 0.3333, 0.1744], ["C", 0.3333, 0.6667, 0.1744], ["C", 0.3333, 0.1667, 0.1744], ["C", 0.5, 0.5, 0.1744], ["C", 0.6667, 0.8333, 0.1744], ["C", 0.5, 1.0, 0.1744], ["C", 0.6667, 0.3333, 0.1744], ["C", 0.8333, 0.6667, 0.1744], ["C", 0.8333, 0.1667, 0.1744], ["Si", 1.0, 0.5, 0.2148], ["Si", 0.1667, 0.8333, 0.2148], ["Si", 0.0, 0.0, 0.2148], ["Si", 0.1667, 0.3333, 0.2148], ["Si", 0.3333, 0.6667, 0.2148], ["Si", 0.3333, 0.1667, 0.2148], ["Si", 0.5, 0.5, 0.2148], ["Si", 0.6667, 0.8333, 0.2148], ["Si", 0.5, 1.0, 0.2148], ["Si", 0.6667, 0.3333, 0.2148], ["Si", 0.8333, 0.6667, 0.2148], ["Si", 0.8333, 0.1667, 0.2148], ["C", 0.1667, 0.6667, 0.2283], ["C", 0.3333, 0.0, 0.2283], ["C", 0.1667, 0.1667, 0.2283], ["C", 0.3333, 0.5, 0.2283], ["C", 0.5, 0.8333, 0.2283], ["C", 0.5, 0.3333, 0.2283], ["C", 0.6667, 0.6667, 0.2283], ["C", 0.8333, 0.0, 0.2283], ["C", 0.6667, 0.1667, 0.2283], ["C", 0.8333, 0.5, 0.2283], ["C", 0.0, 0.8333, 0.2283], ["C", 0.0, 0.3333, 0.2283], ["H", 0.1667, 0.6667, 0.2511], ["H", 0.3333, 0.0, 0.2511], ["H", 0.1667, 0.1667, 0.2511], ["H", 0.3333, 0.5, 0.2511], ["H", 0.5, 0.8333, 0.2511], ["H", 0.5, 0.3333, 0.2511], ["H", 0.6667, 0.6667, 0.2511], ["H", 0.8333, 0.0, 0.2511], ["H", 0.6667, 0.1667, 0.2511], ["H", 0.8333, 0.5, 0.2511], ["H", 0.0, 0.8333, 0.2511], ["H", 0.0, 0.3333, 0.2511], ["O", 0.3342, 0.8564, 0.6589], ["Y", 0.4965, 0.1201, 0.8084], ["O", 0.3159, 0.7109, 0.8598], ["B", 0.1396, 0.7309, 0.7576], ["O", 0.1975, 0.4574, 0.8701], ["O", 0.3695, 0.9278, 0.8338], ["Y", 0.6389, 0.6769, 0.65], ["B", 0.7801, 0.009, 0.8186], ["O", 0.8386, 0.8393, 0.7553], ["B", 0.9969, 0.3292, 0.6213], ["Y", 0.198, 0.9465, 0.6494], ["O", 0.8346, 0.6778, 0.9643], ["B", 0.4644, 0.2873, 0.8468], ["B", 0.5136, 0.5457, 0.8597], ["O", 0.7905, 0.6124, 0.8892], ["O", 0.4594, 0.9227, 0.7763], ["O", 0.1551, 0.3289, 0.8251], ["B", 0.6216, 0.9411, 0.951], ["Y", 0.8832, 0.911, 0.7069], ["B", 0.7321, 0.7018, 0.89], ["O", 0.3192, 0.143, 0.6194], ["O", 0.7265, 0.2003, 0.8833], ["O", 0.8023, 0.8334, 0.9021], ["B", 0.3544, 0.799, 0.8357], ["O", 0.3199, 0.0854, 0.7747], ["B", 0.6473, 0.2939, 0.7039], ["O", 0.9989, 0.6462, 0.7597], ["O", 0.4114, 0.561, 0.8434], ["O", 0.7164, 0.8752, 0.6169], ["Y", 0.9719, 0.8469, 0.9356], ["O", 0.8447, 0.2557, 0.738], ["Y", 0.8515, 0.0604, 0.893], ["O", 0.9952, 0.0035, 0.9659], ["B", 0.6131, 0.2164, 0.8786], ["O", 0.957, 0.2593, 0.9235], ["O", 0.8097, 0.6809, 0.6212], ["O", 0.2811, 0.1057, 0.7275], ["O", 0.8313, 0.9225, 0.6599], ["O", 0.9843, 0.9931, 0.6184], ["O", 0.9733, 0.6676, 0.8552], ["O", 0.6535, 0.002, 0.8106], ["O", 0.2027, 0.8677, 0.7449], ["O", 0.5208, 0.8008, 0.6591], ["O", 0.6638, 0.1485, 0.7733], ["O", 0.3026, 0.1656, 0.8883], ["Y", 0.722, 0.2275, 0.934], ["B", 0.6725, 0.5353, 0.6952], ["B", 0.704, 0.2075, 0.7464], ["O", 0.6354, 0.4021, 0.7881], ["Y", 0.8218, 0.6474, 0.7802], ["O", 0.8574, 0.1844, 0.9678], ["Y", 0.0693, 0.0665, 0.8241], ["O", 0.9894, 0.4887, 0.9652], ["B", 0.8521, 0.9324, 0.6315], ["O", 0.5451, 0.0033, 0.9644], ["O", 0.3295, 0.6721, 0.9642], ["O", 0.8498, 0.0417, 0.8436], ["O", 0.9969, 0.4573, 0.6189], ["O", 0.6009, 0.6599, 0.8761], ["O", 0.3439, 0.6955, 0.6218], ["O", 0.5344, 0.0184, 0.6195], ["B", 0.9885, 0.2535, 0.9515], ["B", 0.4186, 0.2433, 0.9055], ["O", 0.855, 0.9786, 0.7968], ["O", 0.3237, 0.1492, 0.6779], ["B", 0.8795, 0.1665, 0.7235], ["O", 0.0612, 0.0625, 0.9086], ["O", 0.2408, 0.693, 0.7687], ["O", 0.9616, 0.7906, 0.8129], ["O", 0.5598, 0.23, 0.8521], ["B", 0.1623, 0.1418, 0.8903], ["O", 0.0641, 0.9226, 0.8548], ["Y", 0.655, 0.046, 0.6576], ["O", 0.8626, 0.1954, 0.6193], ["Y", 0.3067, 0.4955, 0.7935], ["O", 0.1236, 0.3243, 0.6189], ["O", 0.0301, 0.6946, 0.906], ["O", 0.6628, 0.329, 0.6193], ["Y", 0.4964, 0.3023, 0.6476], ["O", 0.1283, 0.8018, 0.6164], ["O", 0.4799, 0.4714, 0.9658], ["B", 0.9373, 0.6596, 0.8839], ["O", 0.5565, 0.5768, 0.7857], ["O", 0.1509, 0.8215, 0.9627], ["O", 0.7047, 0.4415, 0.7093], ["O", 0.6705, 0.9962, 0.9247], ["O", 0.3487, 0.2065, 0.9651], ["B", 0.6207, 0.9971, 0.7796], ["O", 0.6582, 0.8521, 0.9651], ["B", 0.2886, 0.1984, 0.7737], ["B", 0.2671, 0.0104, 0.748], ["O", 0.1174, 0.2033, 0.8677], ["O", 0.6796, 0.9328, 0.7616], ["O", 0.0977, 0.9634, 0.6929], ["O", 0.7539, 0.683, 0.6964], ["O", 0.1425, 0.1531, 0.7729], ["O", 0.6584, 0.3247, 0.9656], ["O", 0.3865, 0.3415, 0.7751], ["B", 0.0936, 0.2361, 0.7561], ["O", 0.5555, 0.4812, 0.6774], ["O", 0.1476, 0.3742, 0.7612], ["O", 0.3649, 0.7272, 0.8103], ["O", 0.5396, 0.2257, 0.9029], ["O", 0.6061, 0.211, 0.7289], ["B", 0.2341, 0.0763, 0.6993], ["O", 0.5153, 0.4201, 0.8594], ["O", 0.4247, 0.3454, 0.9232], ["O", 0.9956, 0.1511, 0.7349], ["O", 0.808, 0.0788, 0.7015], ["O", 0.1227, 0.3148, 0.9644], ["O", 0.4974, 0.4913, 0.6206], ["B", 0.3584, 0.7887, 0.7844], ["B", 0.5355, 0.4403, 0.7833], ["B", 0.7909, 0.9147, 0.7705], ["O", 0.3618, 0.2166, 0.8272], ["B", 0.309, 0.581, 0.8587], ["O", 0.6304, 0.2314, 0.6781], ["B", 0.1598, 0.334, 0.8539], ["B", 0.4206, 0.3413, 0.9524], ["Y", 0.1508, 0.6435, 0.9392], ["B", 0.002, 0.7935, 0.841], ["B", 0.3943, 0.7846, 0.6466]]}, "structure_after_r2scan": {"lattice_angstrom": [[9.228, 5.328, 0.0], [-9.228, 5.328, 0.0], [0.0, 0.0, 46.884]], "sites_fractional": [["Si", 0.0003, 0.4988, 0.5842], ["Si", 0.1599, 0.8265, 0.583], ["Si", 0.001, 0.9996, 0.5824], ["Si", 0.1643, 0.3328, 0.584], ["Si", 0.3365, 0.6715, 0.5869], ["Si", 0.3314, 0.1603, 0.5847], ["Si", 0.4984, 0.4966, 0.5856], ["Si", 0.6739, 0.8393, 0.582], ["Si", 0.5042, 0.0032, 0.5859], ["Si", 0.6691, 0.3345, 0.5851], ["Si", 0.8309, 0.6695, 0.587], ["Si", 0.8343, 0.1692, 0.5824], ["C", 0.1685, 0.6637, 0.5713], ["C", 0.3332, 0.9958, 0.5715], ["C", 0.1681, 0.1676, 0.5715], ["C", 0.3329, 0.5012, 0.5731], ["C", 0.503, 0.8356, 0.5721], ["C", 0.4987, 0.3308, 0.5716], ["C", 0.6643, 0.6662, 0.5715], ["C", 0.8375, 0.005, 0.5694], ["C", 0.6679, 0.1678, 0.5709], ["C", 0.8354, 0.5041, 0.5724], ["C", 0.9963, 0.8324, 0.5702], ["C", 0.0001, 0.3335, 0.5693], ["Si", 0.1671, 0.6655, 0.531], ["Si", 0.3338, 0.9994, 0.5312], ["Si", 0.1672, 0.1669, 0.5308], ["Si", 0.3332, 0.5005, 0.5316], ["Si", 0.4998, 0.8334, 0.5312], ["Si", 0.4997, 0.3328, 0.5313], ["Si", 0.666, 0.6659, 0.5311], ["Si", 0.8342, 0.0012, 0.5298], ["Si", 0.6667, 0.1668, 0.5308], ["Si", 0.8339, 0.5014, 0.5316], ["Si", 0.9986, 0.8325, 0.5306], ["Si", 0.9998, 0.3333, 0.53], ["C", 0.1667, 0.5, 0.5175], ["C", 0.3333, 0.8333, 0.5175], ["C", 0.1667, 1.0, 0.5175], ["C", 0.3333, 0.3333, 0.5175], ["C", 0.5, 0.6667, 0.5175], ["C", 0.5, 0.1667, 0.5175], ["C", 0.6667, 0.5, 0.5175], ["C", 0.8333, 0.8333, 0.5175], ["C", 0.6667, 1.0, 0.5175], ["C", 0.8333, 0.3333, 0.5175], ["C", 0.0, 0.6667, 0.5175], ["C", 0.0, 0.1667, 0.5175], ["Si", 0.1667, 0.5, 0.4771], ["Si", 0.3333, 0.8333, 0.4771], ["Si", 0.1667, 1.0, 0.4771], ["Si", 0.3333, 0.3333, 0.4771], ["Si", 0.5, 0.6667, 0.4771], ["Si", 0.5, 0.1667, 0.4771], ["Si", 0.6667, 0.5, 0.4771], ["Si", 0.8333, 0.8333, 0.4771], ["Si", 0.6667, 1.0, 0.4771], ["Si", 0.8333, 0.3333, 0.4771], ["Si", 0.0, 0.6667, 0.4771], ["Si", 0.0, 0.1667, 0.4771], ["C", 0.1667, 0.6667, 0.4637], ["C", 0.3333, 0.0, 0.4637], ["C", 0.1667, 0.1667, 0.4637], ["C", 0.3333, 0.5, 0.4637], ["C", 0.5, 0.8333, 0.4637], ["C", 0.5, 0.3333, 0.4637], ["C", 0.6667, 0.6667, 0.4637], ["C", 0.8333, 0.0, 0.4637], ["C", 0.6667, 0.1667, 0.4637], ["C", 0.8333, 0.5, 0.4637], ["C", 0.0, 0.8333, 0.4637], ["C", 0.0, 0.3333, 0.4637], ["Si", 0.1667, 0.6667, 0.4234], ["Si", 0.3333, 0.0, 0.4234], ["Si", 0.1667, 0.1667, 0.4234], ["Si", 0.3333, 0.5, 0.4234], ["Si", 0.5, 0.8333, 0.4234], ["Si", 0.5, 0.3333, 0.4234], ["Si", 0.6667, 0.6667, 0.4234], ["Si", 0.8333, 0.0, 0.4234], ["Si", 0.6667, 0.1667, 0.4234], ["Si", 0.8333, 0.5, 0.4234], ["Si", 0.0, 0.8333, 0.4234], ["Si", 0.0, 0.3333, 0.4234], ["C", 1.0, 0.5, 0.4101], ["C", 0.1667, 0.8333, 0.4101], ["C", 0.0, 0.0, 0.4101], ["C", 0.1667, 0.3333, 0.4101], ["C", 0.3333, 0.6667, 0.4101], ["C", 0.3333, 0.1667, 0.4101], ["C", 0.5, 0.5, 0.4101], ["C", 0.6667, 0.8333, 0.4101], ["C", 0.5, 1.0, 0.4101], ["C", 0.6667, 0.3333, 0.4101], ["C", 0.8333, 0.6667, 0.4101], ["C", 0.8333, 0.1667, 0.4101], ["Si", 1.0, 0.5, 0.3697], ["Si", 0.1667, 0.8333, 0.3697], ["Si", 0.0, 0.0, 0.3697], ["Si", 0.1667, 0.3333, 0.3697], ["Si", 0.3333, 0.6667, 0.3697], ["Si", 0.3333, 0.1667, 0.3697], ["Si", 0.5, 0.5, 0.3697], ["Si", 0.6667, 0.8333, 0.3697], ["Si", 0.5, 1.0, 0.3697], ["Si", 0.6667, 0.3333, 0.3697], ["Si", 0.8333, 0.6667, 0.3697], ["Si", 0.8333, 0.1667, 0.3697], ["C", 0.1667, 0.6667, 0.3562], ["C", 0.3333, 0.0, 0.3562], ["C", 0.1667, 0.1667, 0.3562], ["C", 0.3333, 0.5, 0.3562], ["C", 0.5, 0.8333, 0.3562], ["C", 0.5, 0.3333, 0.3562], ["C", 0.6667, 0.6667, 0.3562], ["C", 0.8333, 0.0, 0.3562], ["C", 0.6667, 0.1667, 0.3562], ["C", 0.8333, 0.5, 0.3562], ["C", 0.0, 0.8333, 0.3562], ["C", 0.0, 0.3333, 0.3562], ["H", 0.1667, 0.6667, 0.3334], ["H", 0.3333, 0.0, 0.3334], ["H", 0.1667, 0.1667, 0.3334], ["H", 0.3333, 0.5, 0.3334], ["H", 0.5, 0.8333, 0.3334], ["H", 0.5, 0.3333, 0.3334], ["H", 0.6667, 0.6667, 0.3334], ["H", 0.8333, 0.0, 0.3334], ["H", 0.6667, 0.1667, 0.3334], ["H", 0.8333, 0.5, 0.3334], ["H", 0.0, 0.8333, 0.3334], ["H", 0.0, 0.3333, 0.3334], ["Si", 0.995, 0.4975, 0.0002], ["Si", 0.1632, 0.8315, 0.9985], ["Si", 0.9984, 0.9991, 0.0001], ["Si", 0.1596, 0.3301, 0.0002], ["Si", 0.3325, 0.6667, 0.9992], ["Si", 0.3352, 0.1725, 0.0001], ["Si", 0.4961, 0.4959, 0.0006], ["Si", 0.6641, 0.8337, 0.0006], ["Si", 0.5067, 0.9999, 0.9999], ["Si", 0.6655, 0.3336, 0.0001], ["Si", 0.8318, 0.6664, 0.9986], ["Si", 0.8372, 0.1684, 0.0035], ["C", 0.1648, 0.6663, 0.0127], ["C", 0.3354, 0.0012, 0.0104], ["C", 0.1661, 0.1669, 0.0132], ["C", 0.3295, 0.4979, 0.0125], ["C", 0.498, 0.832, 0.0138], ["C", 0.5005, 0.3336, 0.0145], ["C", 0.6637, 0.6658, 0.0122], ["C", 0.8319, 0.9984, 0.0142], ["C", 0.668, 0.1673, 0.0138], ["C", 0.8311, 0.5003, 0.0132], ["C", 0.9996, 0.833, 0.0132], ["C", 0.0002, 0.3355, 0.0151], ["Si", 0.1659, 0.6666, 0.0532], ["Si", 0.3336, 0.9999, 0.0528], ["Si", 0.1667, 0.1669, 0.0536], ["Si", 0.3321, 0.4993, 0.0533], ["Si", 0.4994, 0.8329, 0.0538], ["Si", 0.5003, 0.3335, 0.054], ["Si", 0.6662, 0.6664, 0.0532], ["Si", 0.833, 0.9991, 0.0541], ["Si", 0.6667, 0.1667, 0.054], ["Si", 0.833, 0.5004, 0.0534], ["Si", 0.0, 0.8328, 0.0533], ["Si", 0.0005, 0.3343, 0.0545], ["C", 0.1667, 0.5, 0.067], ["C", 0.3333, 0.8333, 0.067], ["C", 0.1667, 1.0, 0.067], ["C", 0.3333, 0.3333, 0.067], ["C", 0.5, 0.6667, 0.067], ["C", 0.5, 0.1667, 0.067], ["C", 0.6667, 0.5, 0.067], ["C", 0.8333, 0.8333, 0.067], ["C", 0.6667, 1.0, 0.067], ["C", 0.8333, 0.3333, 0.067], ["C", 0.0, 0.6667, 0.067], ["C", 0.0, 0.1667, 0.067], ["Si", 0.1667, 0.5, 0.1074], ["Si", 0.3333, 0.8333, 0.1074], ["Si", 0.1667, 1.0, 0.1074], ["Si", 0.3333, 0.3333, 0.1074], ["Si", 0.5, 0.6667, 0.1074], ["Si", 0.5, 0.1667, 0.1074], ["Si", 0.6667, 0.5, 0.1074], ["Si", 0.8333, 0.8333, 0.1074], ["Si", 0.6667, 1.0, 0.1074], ["Si", 0.8333, 0.3333, 0.1074], ["Si", 0.0, 0.6667, 0.1074], ["Si", 0.0, 0.1667, 0.1074], ["C", 0.1667, 0.6667, 0.1209], ["C", 0.3333, 0.0, 0.1209], ["C", 0.1667, 0.1667, 0.1209], ["C", 0.3333, 0.5, 0.1209], ["C", 0.5, 0.8333, 0.1209], ["C", 0.5, 0.3333, 0.1209], ["C", 0.6667, 0.6667, 0.1209], ["C", 0.8333, 0.0, 0.1209], ["C", 0.6667, 0.1667, 0.1209], ["C", 0.8333, 0.5, 0.1209], ["C", 0.0, 0.8333, 0.1209], ["C", 0.0, 0.3333, 0.1209], ["Si", 0.1667, 0.6667, 0.1611], ["Si", 0.3333, 0.0, 0.1611], ["Si", 0.1667, 0.1667, 0.1611], ["Si", 0.3333, 0.5, 0.1611], ["Si", 0.5, 0.8333, 0.1611], ["Si", 0.5, 0.3333, 0.1611], ["Si", 0.6667, 0.6667, 0.1611], ["Si", 0.8333, 0.0, 0.1611], ["Si", 0.6667, 0.1667, 0.1611], ["Si", 0.8333, 0.5, 0.1611], ["Si", 0.0, 0.8333, 0.1611], ["Si", 0.0, 0.3333, 0.1611], ["C", 1.0, 0.5, 0.1744], ["C", 0.1667, 0.8333, 0.1744], ["C", 0.0, 0.0, 0.1744], ["C", 0.1667, 0.3333, 0.1744], ["C", 0.3333, 0.6667, 0.1744], ["C", 0.3333, 0.1667, 0.1744], ["C", 0.5, 0.5, 0.1744], ["C", 0.6667, 0.8333, 0.1744], ["C", 0.5, 1.0, 0.1744], ["C", 0.6667, 0.3333, 0.1744], ["C", 0.8333, 0.6667, 0.1744], ["C", 0.8333, 0.1667, 0.1744], ["Si", 1.0, 0.5, 0.2148], ["Si", 0.1667, 0.8333, 0.2148], ["Si", 0.0, 0.0, 0.2148], ["Si", 0.1667, 0.3333, 0.2148], ["Si", 0.3333, 0.6667, 0.2148], ["Si", 0.3333, 0.1667, 0.2148], ["Si", 0.5, 0.5, 0.2148], ["Si", 0.6667, 0.8333, 0.2148], ["Si", 0.5, 1.0, 0.2148], ["Si", 0.6667, 0.3333, 0.2148], ["Si", 0.8333, 0.6667, 0.2148], ["Si", 0.8333, 0.1667, 0.2148], ["C", 0.1667, 0.6667, 0.2283], ["C", 0.3333, 0.0, 0.2283], ["C", 0.1667, 0.1667, 0.2283], ["C", 0.3333, 0.5, 0.2283], ["C", 0.5, 0.8333, 0.2283], ["C", 0.5, 0.3333, 0.2283], ["C", 0.6667, 0.6667, 0.2283], ["C", 0.8333, 0.0, 0.2283], ["C", 0.6667, 0.1667, 0.2283], ["C", 0.8333, 0.5, 0.2283], ["C", 0.0, 0.8333, 0.2283], ["C", 0.0, 0.3333, 0.2283], ["H", 0.1667, 0.6667, 0.2511], ["H", 0.3333, 0.0, 0.2511], ["H", 0.1667, 0.1667, 0.2511], ["H", 0.3333, 0.5, 0.2511], ["H", 0.5, 0.8333, 0.2511], ["H", 0.5, 0.3333, 0.2511], ["H", 0.6667, 0.6667, 0.2511], ["H", 0.8333, 0.0, 0.2511], ["H", 0.6667, 0.1667, 0.2511], ["H", 0.8333, 0.5, 0.2511], ["H", 0.0, 0.8333, 0.2511], ["H", 0.0, 0.3333, 0.2511], ["O", 0.321, 0.8283, 0.6607], ["Y", 0.5104, 0.1158, 0.8079], ["O", 0.3355, 0.7076, 0.859], ["B", 0.1503, 0.7222, 0.7573], ["O", 0.2065, 0.4528, 0.8686], ["O", 0.3813, 0.9203, 0.8323], ["Y", 0.6379, 0.6718, 0.649], ["B", 0.7888, 0.0001, 0.8185], ["O", 0.8471, 0.8277, 0.7552], ["B", 0.9973, 0.3284, 0.621], ["Y", 0.2118, 0.9404, 0.649], ["O", 0.835, 0.6741, 0.9644], ["B", 0.4725, 0.2778, 0.8471], ["B", 0.5221, 0.5356, 0.8598], ["O", 0.7995, 0.6096, 0.8878], ["O", 0.4714, 0.9148, 0.7755], ["O", 0.1621, 0.3211, 0.8242], ["B", 0.6223, 0.9386, 0.9514], ["Y", 0.8914, 0.9054, 0.7051], ["B", 0.7394, 0.6968, 0.8897], ["O", 0.3202, 0.1418, 0.6196], ["O", 0.7368, 0.1966, 0.8833], ["O", 0.8059, 0.8269, 0.9022], ["B", 0.3706, 0.7934, 0.8348], ["O", 0.3264, 0.0727, 0.7751], ["B", 0.6628, 0.2917, 0.7023], ["O", 0.0095, 0.6366, 0.7597], ["O", 0.421, 0.5493, 0.8427], ["O", 0.7177, 0.8758, 0.6171], ["Y", 0.9754, 0.844, 0.9372], ["O", 0.8586, 0.2516, 0.738], ["Y", 0.853, 0.0554, 0.8945], ["O", 0.9947, 0.0021, 0.9659], ["B", 0.6222, 0.2102, 0.8788], ["O", 0.9607, 0.2523, 0.9238], ["O", 0.8106, 0.6817, 0.6211], ["O", 0.2901, 0.0975, 0.7281], ["O", 0.835, 0.9196, 0.6595], ["O", 0.9861, 0.9927, 0.618], ["O", 0.9859, 0.6613, 0.8553], ["O", 0.6658, 0.9988, 0.8098], ["O", 0.2135, 0.8581, 0.7447], ["O", 0.5254, 0.7998, 0.6592], ["O", 0.6726, 0.1417, 0.7721], ["O", 0.3103, 0.1567, 0.8893], ["Y", 0.7271, 0.227, 0.9356], ["B", 0.684, 0.5316, 0.6939], ["B", 0.7168, 0.2038, 0.7453], ["O", 0.6422, 0.3862, 0.7886], ["Y", 0.8338, 0.6383, 0.7801], ["O", 0.8604, 0.1823, 0.9681], ["Y", 0.076, 0.0576, 0.8241], ["O", 0.9898, 0.4856, 0.9652], ["B", 0.855, 0.9292, 0.6309], ["O", 0.5485, 0.0037, 0.9645], ["O", 0.3322, 0.6724, 0.9647], ["O", 0.858, 0.034, 0.8435], ["O", 0.9969, 0.4561, 0.6188], ["O", 0.6065, 0.6517, 0.8759], ["O", 0.3497, 0.6875, 0.6219], ["O", 0.522, 0.0138, 0.6206], ["B", 0.9923, 0.2504, 0.9521], ["B", 0.4281, 0.2386, 0.906], ["O", 0.8611, 0.9633, 0.7972], ["O", 0.3413, 0.1419, 0.6788], ["B", 0.8911, 0.1604, 0.7236], ["O", 0.0658, 0.0572, 0.9078], ["O", 0.2507, 0.685, 0.769], ["O", 0.9757, 0.7814, 0.8125], ["O", 0.5672, 0.2204, 0.8521], ["B", 0.1709, 0.1356, 0.8903], ["O", 0.0772, 0.916, 0.8543], ["Y", 0.6684, 0.0434, 0.6547], ["O", 0.8617, 0.1927, 0.6195], ["Y", 0.3186, 0.4858, 0.793], ["O", 0.1232, 0.3229, 0.6189], ["O", 0.0369, 0.6924, 0.9062], ["O", 0.6688, 0.3287, 0.6191], ["Y", 0.5022, 0.2982, 0.6464], ["O", 0.1292, 0.8006, 0.6162], ["O", 0.479, 0.4686, 0.9658], ["B", 0.9471, 0.6563, 0.8839], ["O", 0.5668, 0.563, 0.786], ["O", 0.1524, 0.8205, 0.963], ["O", 0.7207, 0.4395, 0.7074], ["O", 0.6717, 0.9926, 0.9249], ["O", 0.3492, 0.204, 0.9651], ["B", 0.6329, 0.992, 0.7786], ["O", 0.6582, 0.8493, 0.9654], ["B", 0.2966, 0.1866, 0.7736], ["B", 0.2757, 0.0003, 0.7481], ["O", 0.1344, 0.1998, 0.8667], ["O", 0.6935, 0.9281, 0.761], ["O", 0.1086, 0.9615, 0.693], ["O", 0.7632, 0.6792, 0.6957], ["O", 0.151, 0.1432, 0.7734], ["O", 0.6573, 0.3221, 0.9657], ["O", 0.396, 0.3293, 0.7745], ["B", 0.1042, 0.2268, 0.7561], ["O", 0.5643, 0.4765, 0.6769], ["O", 0.1605, 0.3654, 0.761], ["O", 0.3816, 0.7205, 0.8095], ["O", 0.5485, 0.2199, 0.9029], ["O", 0.6221, 0.2114, 0.7279], ["B", 0.2467, 0.0702, 0.6993], ["O", 0.5222, 0.409, 0.8603], ["O", 0.4367, 0.342, 0.9234], ["O", 0.0053, 0.1424, 0.7352], ["O", 0.8185, 0.0737, 0.7019], ["O", 0.1258, 0.3142, 0.9648], ["O", 0.4977, 0.4877, 0.6206], ["B", 0.3711, 0.7816, 0.7839], ["B", 0.5446, 0.4264, 0.7832], ["B", 0.8008, 0.9045, 0.7702], ["O", 0.3719, 0.2097, 0.8269], ["B", 0.3217, 0.5747, 0.8578], ["O", 0.644, 0.2267, 0.677], ["B", 0.1699, 0.328, 0.853], ["B", 0.4249, 0.3386, 0.9527], ["Y", 0.1553, 0.6428, 0.9403], ["B", 0.0159, 0.7859, 0.8408], ["B", 0.3936, 0.7728, 0.6471]]}, "definitions": "The barrier for holes is the channel's valence edge less the insulator's, and that for electrons is the insulator's conduction edge less the channel's. By our own rule, the glass's valence edge passes over one filled level for every 20 anions, which in oxides usually puts it 0.2 to 0.7 eV under the highest, and with nitrogen can put it further. Its conduction edge passes over up to as many empty levels that are spread over fewer than ten atoms.", "run_times": ["r²SCAN and HSE06 on the channel's crystal (8 atoms): 8 s on 16 vCPUs (Intel Xeon).", "melt, quench and vibrations of the glass with PET-MAD, 6 runs (125 atoms): 1,434 to 1,742 s each on 4 vCPUs (Intel Xeon).", "r²SCAN relaxation of the glass in the DFT code, 6 runs (125 atoms): 213 to 490 s each on 16 vCPUs (AMD EPYC, Intel Xeon).", "levels of the glass in the DFT code, once with HSE06 and twice with dielectric-dependent PBE0, 6 runs (125 atoms): 249 to 910 s each on 16 vCPUs (AMD EPYC, Intel Xeon).", "melt and quench of the insulator on the channel with PET-MAD, 10 runs (290 atoms): 879 to 3,133 s each on 16 vCPUs (AMD EPYC, Intel Xeon).", "r²SCAN relaxation of the stack in the DFT code, 10 runs (386 atoms): 173 to 389 s each on 16 vCPUs (AMD EPYC, Intel Xeon)."]}